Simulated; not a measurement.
{"formula": "SrLa2Ru", "space_group": "P-3m1", "property": "magnetic moments under pressure", "method": {"name": "r²SCAN, from cells of slightly less and more volume with the shape and atoms relaxed, at 0 K", "program": "dft", "known_error": "In our tests of r²SCAN on three strongly magnetic metals, the net moment's fall with pressure was within 12% of the measured one in two of them, but three times too small in YFe₂, and in 29 crystals whose d ln m/d ln V was 1 or more, another meta-GGA found no magnetic order in half, and typically differed by a factor of two in the rest."}, "caution": "Some of these results are doubtful; see the notes after them.", "values": {"log_moment_slope_with_log_volume": null, "hydrostatic_bulk_modulus_GPa": 21.1}, "structure": {"cell": {"a": 4.227, "c": 9.817}, "sites": [["Sr", "1a", 0, 0, 0], ["La", "2d", "1/3", "2/3", 0.3517], ["Ru", "1b", 0, 0, 0.5]], "relaxed_in": "r²SCAN", "starting_structure": "a calculated one from the Alexandria database"}, "ground_state": {"method": "r²SCAN", "program": "dft", "energy_above_hull_meV_per_atom": 64, "magnetic_order": "ferromagnetic"}, "notes_on_the_results": {"notes": ["With 2% less and more volume (steps of 0.02 in ln V), and the shape and atoms relaxed, in the same magnetic order, the pressure changes by +0.43 and −0.41 GPa, which is a bulk modulus of 21.1 GPa. Each 1% of volume changes a by 0.17% and c by 0.67%.", "The integral of the spin density's size, which is 0.17 μB per atom, changes by −3.69% when squeezed and by +1.72% when stretched. Those make no single slope, as where the spin state changes. The squeezed side alone gives a d ln m/d ln V of 1.85 and the stretched side 0.86, and neither counts as a result.", "The remaining notes are on the crystal's structure and ground state.", "DFT often gives a metal weak moments that the real one lacks, so this one's may not be real."]}, "run_times": {"this_property": ["r²SCAN relaxation in a fixed cell, 5 runs (4 atoms, 1,701 k-points, spin-polarised): from 32 s (1 step) to 3.4 min (2 steps) on 16 vCPUs, summing to 7.3 min."]}}